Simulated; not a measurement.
{"fragment": "MoO2", "formula": "MoO2", "face": "Mo(111)", "about": "Part of a network of reactions for the thermal atomic layer deposition of Mo on itself. The slab was cut from the crystal at rev-vdW-DF2's lattice (a = 3.149 Å), and is 9.7 Å thick, with its lowest 50% of atoms held. In rev-vdW-DF2 its surface energy is 8% above that of the lowest face that was tried, (110). In rev-vdW-DF2's tests of this slab with Cl, CO and an adatom, a finer k-mesh than the energies' moved an energy of adsorption by up to 0.03 eV (1.5%), a wider cell (where the site was the same) by 0.010 eV (0.6%), and more held layers by 0.06 eV (3.7%), where the percentages are of those energies' mean size.", "method": "Plane-wave PAW DFT. rev-vdW-DF2 made the structures and vibrations, from starts that learned potentials proposed, and r²SCAN+rVV10, optB88-vdW and RPBE are single points on those structures. optB88-vdW is close kin to rev-vdW-DF2, so their agreement shows little, and RPBE has no dispersion, so it binds large fragments too weakly. A star marks what is adsorbed. Each fragment is alone in its cell on a clean face, where a film that grows is crowded and rough. Energies are electronic, with no zero-point energy unless they say so. The slab is Mo84, with its lowest 42 atoms held, in a cell of 1.20 nm² by 25 Å, with a dipole correction. Its k-mesh is 2×2 shifted for structures and 3×3 shifted for energies, which are extrapolated from a Gaussian smearing of 0.2 eV. Each energy had a search for lower electronic states. rev-vdW-DF2's also tested for a magnet, and the other methods have spin only where it found one. Free molecules and solids were relaxed in rev-vdW-DF2 too, in cells and meshes of their own, and each method has one cutoff for them and the slab. Atoms count as bonded within 1.22 times the sum of their covalent radii plus 0.1 Å, and hollows of different stacking aren't told apart. Wavenumbers are with the slab held still, so by the reduced mass the stretch of a bond to one of its atoms is too low, by up to about half where that atom is much the lighter.", "search": "The learned potential PET-MAD relaxed 112 starts, which were made by docking it at random sites. It then tried 64 changes to the lowest. Another learned potential relaxed 144 more starts. DFT relaxed 3 of the proposed structures.", "known_errors": ["Against 9 binding energies of H, O and small molecules on Ru, Rh and Ir, derived from measurements, the mean absolute error was 0.33 eV (29% of the mean size) in rev-vdW-DF2, 0.49 (43%) in r²SCAN+rVV10, 0.33 (29%) in optB88-vdW and 0.29 (25%) in RPBE. In rev-vdW-DF2, all of them were too strong. RPBE's error is mostly that of NH₃ and two alkanes, which it binds too weakly or not at all. In rev-vdW-DF2, 7 differences between them of over 0.2 eV (0.61 on average) were 25% off, and 100% had the right sign. So rev-vdW-DF2 missed our pass mark (0.2 eV and 25%, with differences under 50% off and 85% right in sign). Trends between faces are barely tested. No measured case had a halogen, a precursor or a large ligand, or was on Mo or a compound.", "In all 26 whole reactions that were checked against tabulated enthalpies (of metal halides, carbonyls and RuO₄), all four methods put the way from the gaseous precursor to the film too far uphill, by a mean 1.6 to 1.9 eV a molecule (47% to 57% of the mean size). Their spread doesn't show this error, and how it's shared among the steps is unknown.", "A random 75 early fragments were searched again, about three times as hard and from another seed. In rev-vdW-DF2 that found a state over 0.1 eV lower (3% of a mean formation energy) in 6 of them, by at most 0.8 eV. The larger ones among them had had about 50 to 65 starts on PET-MAD, where later ones have 112."], "adsorption_energy_eV": {"reaction": "MoO2(g) → MoO2*", "unpaired_electrons_in_the_gas": 2, "rev-vdW-DF2": -7.38, "r²SCAN+rVV10": -7.72, "optB88-vdW": -7.26, "RPBE": -5.93, "range": "1.79 eV, 25% of their mean size (0.46 eV without RPBE)", "signs": "agree"}, "formation_energy_eV": {"reaction": "Mo(solid) + 2 H2O(g) → MoO2* + 2 H2(g)", "rev-vdW-DF2": -3.11, "r²SCAN+rVV10": -3.27, "optB88-vdW": -3.28, "RPBE": -2.35, "range": "0.93 eV, 31% of their mean size (0.17 eV without RPBE)", "signs": "agree"}, "desorption": {"about": "Whole, by detailed balance with an ideal gas, assuming that every collision sticks with no barrier, on 15 sites a nm². It may react sooner. The adsorbate's atoms vibrate harmonically on a rigid slab, with imaginary modes and those under 50 cm⁻¹ raised to that, which understates the entropy of what is loosely bound.", "°C": [200, 300, 400], "rev-vdW-DF2_zero_point_change_on_adsorbing_eV": 0.04, "free_energy_of_adsorption_at_10_Pa_eV": {"rev-vdW-DF2": [-5.92, -5.63, -5.34], "r²SCAN+rVV10": [-6.25, -5.96, -5.67], "optB88-vdW": [-5.8, -5.51, -5.22], "RPBE": [-4.47, -4.18, -3.89]}, "log10_rate_constant_per_s": {"rev-vdW-DF2": [-59.2, -45.7, -36.2], "r²SCAN+rVV10": [-62.8, -48.6, -38.7], "optB88-vdW": [-57.9, -44.6, -35.3], "RPBE": [-43.8, -32.9, -25.3], "range": [19.0, 15.7, 13.4], "range_without_RPBE": [4.9, 4.0, 3.4]}}, "in_rev-vdW-DF2": {"bonded": "Mo to 7 Mo; O to 2 Mo (×2)", "bonds_to_the_slab_Å": {"Mo1–Mo(s)": [2.46, 2.63, 2.85, 2.86, 2.96, 2.97, 3.22], "O2–Mo(s)": [2.06, 2.15], "O3–Mo(s)": [2.06, 2.14]}, "own_bonds_Å": {"Mo1–O2": 1.98, "Mo1–O3": 1.98}, "bader_charge_e": -1.5, "bader_charges_e": {"Mo1": 0.7, "O2": -1.1, "O3": -1.1}, "work_function_eV": {"clean": 4.27, "with_it": 4.36}, "d_band_centre_of_the_bonded_atoms_when_clean_eV": -0.17, "largest_move_of_a_slab_atom_Å": 0.17, "wavenumbers_cm-1": "131 146 203 256 274 374 385 542 551", "poses_and_their_eV_above_it_on_the_structures_mesh": [["Mo to 7 Mo; O to 2 Mo (×2)", 0.0], ["Mo to 7 Mo; O to 2 Mo; O to 1 Mo", 0.0], ["Mo to 7 Mo; O to 1 Mo (×2)", 0.1]], "structure_Å": "Mo1 0.00 0.00 0.91; O2 1.81 0.71 1.28; O3 -1.86 -0.56 1.27; Mo(s) 0.07 -0.19 -1.55; Mo(s) 0.91 -2.65 -0.68; Mo(s) 1.84 1.78 -0.58; Mo(s) -2.55 0.26 -0.58; Mo(s) 2.63 -0.74 0.06; Mo(s) -1.61 -2.21 0.06; Mo(s) -0.82 2.35 0.05"}, "run_times": ["a search for a fragment's poses with the learned potential PET-MAD (87 atoms): 374 s on 16 vCPUs (Intel Xeon).", "relaxations with a learned potential, and not DFT (87 atoms): 15 s on one shared H100.", "rev-vdW-DF2 relaxation of a slab, 4 runs (84 to 87 atoms): 71 to 167 s each on 16 vCPUs (AMD EPYC, Intel Xeon).", "rev-vdW-DF2 single point on a slab, with a search for lower electronic states, 4 runs (84 to 87 atoms): 55 to 1,477 s each on 16 vCPUs (AMD EPYC, Intel Xeon).", "r²SCAN+rVV10 single point on a slab, with a search for lower electronic states, 2 runs (84 to 87 atoms): 183 to 733 s each on 16 vCPUs (AMD EPYC, Intel Xeon).", "optB88-vdW single point on a slab, with a search for lower electronic states, 2 runs (84 to 87 atoms): 79 to 81 s each on 16 vCPUs (AMD EPYC, Intel Xeon).", "RPBE single point on a slab, with a search for lower electronic states, 2 runs (84 to 87 atoms): 60 to 168 s each on 16 vCPUs (AMD EPYC, Intel Xeon).", "rev-vdW-DF2 force constants of an adsorbate by finite differences in the DFT code (87 atoms): 405 s on 16 vCPUs (AMD EPYC)."]}